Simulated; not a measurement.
{"formula": "Zr2Ni9Sn", "space_group": "P4/mmm", "property": "relaxed structure and formation energy", "method": {"name": "r²SCAN", "program": "dft", "known_error": "On alloys and other crystals with few anions or none in our tests, it missed measured formation enthalpies by 0.05 eV per atom and volumes by 1.5% on average. Its competing phases and elements may have used any of our builds. Put on one zero, their energies agreed within 0.13 meV per atom in nine of ten, but about one magnetic run in fifty ended in another state."}, "notes": ["A learned potential took the relaxation's first steps, and DFT finished it. No distortion of lower symmetry was looked for, except any that an order of spins or orbitals brings, so the crystal may be unstable against one.", "The values with spin–orbit coupling rest on a further run, with no atom moved. All the others leave it out.", "The hull is built from a list of measured and predicted phases of these elements, in the same method. Most of those were relaxed by a learned potential and then loosely by DFT, which in a few left the potential's cell as it was.", "In our tests the cohesive energies of 22 transition metals missed by 0.4 eV per atom on average, and a compound carries its elements' errors in proportion.", "The states at the Fermi level are averaged over about 0.1 eV.", "A label such as Ni1 counts that element's sites, in the structure's order.", "The formation energy is relative to ω-Zr (lower in r²SCAN than its usual form), ferromagnetic fcc Ni and grey Sn.", "Our list of phases has no other structure of this formula, so none was compared.", "r²SCAN puts grey tin, the reference for Sn, about 0.1 eV per atom too far below white tin, the metal (against the real difference in Mehl et al., arXiv:2010.07168). So a metal's formation energy can be about 0.1 eV too high for each Sn atom, as our fit to measured intermetallics also finds, with a wide scatter. That changes its energy above the hull only where elemental Sn is a competing phase."], "structure": {"cell": {"a": 3.713, "c": 11.072}, "sites": [["Zr", "2g", 0, 0, 0.3321], ["Ni", "1c", 0.5, 0.5, 0], ["Ni", "2e", 0, 0.5, 0.5], ["Ni", "2h", 0.5, 0.5, 0.3314], ["Ni", "4i", 0, 0.5, 0.1657], ["Sn", "1a", 0, 0, 0]], "relaxed_in": "r²SCAN", "before_relaxation": {"source": "a calculated one from the Alexandria database", "space_group": "P4/mmm", "cell": {"a": 3.755, "c": 11.21}, "sites": [["Zr", "2g", 0, 0, 0.332], ["Ni", "1c", 0.5, 0.5, 0], ["Ni", "2e", 0, 0.5, 0.5], ["Ni", "2h", 0.5, 0.5, 0.3316], ["Ni", "4i", 0, 0.5, 0.1659], ["Sn", "1a", 0, 0, 0]]}}, "values": {"formation_energy_eV_per_atom": -0.323, "energy_above_hull_meV_per_atom": 23, "cohesive_energy_eV_per_atom": 5.03, "band_gap_eV": 0.0, "states_at_fermi_level_per_eV_per_atom": 0.16, "unenhanced_sommerfeld_coefficient_mJ_per_K2_per_mol_of_atoms": 0.37, "density_g_per_cm3": 9.02, "volume_Å3_per_atom": 12.72, "magnetic_order": "none", "formation_energy_with_spin_orbit_eV_per_atom": -0.323, "band_gap_with_spin_orbit_eV": 0.0, "states_at_fermi_level_with_spin_orbit_per_eV_per_atom": 0.16, "dimensions_of_bonding": 3, "is_polar": false, "nearest_neighbours_Å": {"Ni–Ni": 2.61, "Ni–Sn": 2.61, "Zr–Ni": 2.62}, "neighbours": {"Zr": "12 Ni (4 at 2.62 and 8 at 2.63 Å) [cuboctahedron]", "Ni1": "8 Ni at 2.61 Å and 4 Sn at 2.63 Å [cuboctahedron]", "Ni2": "8 Ni at 2.63 Å and 4 Zr at 2.63 Å [cuboctahedron]", "Ni3": "8 Ni (4 at 2.61 and 4 at 2.63 Å) and 4 Zr at 2.63 Å [cuboctahedron]", "Ni4": "8 Ni (4 at 2.61 and 4 at 2.63 Å), 2 Sn at 2.61 Å and 2 Zr at 2.62 Å [cuboctahedron]", "Sn": "12 Ni (8 at 2.61 and 4 at 2.63 Å) [cuboctahedron]"}, "shortest_distances_of_other_pairs_Å": {"Zr–Sn": 3.68, "Zr–Zr": 3.71, "Sn–Sn": 3.71}, "lowest_mixture_of_other_formulas": [{"formula": "Zr2Ni7", "space_group": "C2/m", "share_of_atoms": 0.625, "formation_energy_eV_per_atom": -0.402, "structure_is_from": "the Materials Project"}, {"formula": "Ni3Sn2", "space_group": "Pnma", "share_of_atoms": 0.208, "formation_energy_eV_per_atom": -0.215, "structure_is_from": "the Materials Project"}, {"formula": "ZrNi5", "space_group": "F-43m", "share_of_atoms": 0.167, "formation_energy_eV_per_atom": -0.302, "structure_is_from": "the Materials Project"}], "energy_above_that_mixture_meV_per_atom": 23}, "notes_on_the_results": {"notes": ["The relaxed crystal is itself among the listed phases, one from Alexandria.", "No lower state came from starting with parallel or opposed spins."]}, "run_times": {"relaxation_and_ground_state": ["The learned potential PET-OMat, first guess at the structure, which DFT may not use (12 atoms): 12 s on 4 vCPUs (AMD EPYC).", "r²SCAN single point, 8 runs (12 atoms): from 14 s (200 k-points, light settings) to 36 s (588 k-points) on 4 vCPUs (Intel Xeon), summing to 3.0 min.", "r²SCAN single point, 4 runs (24 atoms, spin-polarised, light settings): from 9 s (100 k-points) to 23 s (128 k-points) on 16 vCPUs (AMD EPYC), summing to 52 s.", "r²SCAN relaxation (12 atoms, 256 k-points, 6 steps): 11 s on 16 vCPUs (AMD EPYC).", "r²SCAN single point with band energies (12 atoms, 288 k-points, bands at 149 k-points): 9 s on 16 vCPUs (Intel Xeon).", "r²SCAN single point with density of states (12 atoms, 128 k-points, 1,024-point k-mesh for the density of states): 48 s on 4 vCPUs (Intel Xeon).", "r²SCAN+SOC single point with density of states (12 atoms, 128 k-points, 1,024-point k-mesh for the density of states): 20 s on 16 vCPUs (AMD EPYC).", "Together these used 41 vCPU-minutes."]}}